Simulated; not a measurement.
{"formula": "NdTeF", "space_group": "P4/nmm", "property": "lattice thermal conductivity", "of": {"temperature_K": 300}, "method": {"name": "the phonons' Boltzmann equation with three-phonon, four-phonon and isotope scattering, and wave-like tunnelling between branches, on forces from r²SCAN", "program": "Our DFT code, phono3py 4.13 and FourPhonon 1.3, with our own scripts for the force constants", "known_error": "In our test of r²SCAN near 300 K on 7 crystals with such strongly damped phonons, it was typically a factor of 1.4 from the measured value, and mostly too low."}, "notes": ["The crystal is taken as perfectly ordered, and any mixing of its elements on one kind of site, as in a solid solution, would usually lower the conductivity, and greatly if their masses differ widely.", "The conductivity is a mean over directions, for the perfect lattice as it is at 0 K, whether or not that survives to this temperature.", "The force constants were fitted to the forces in 108 randomly displaced supercells, with Born charges found by perturbation theory in our DFT code with r²SCAN.", "The strongest bonds set the cubic forces' share, which says little of a loosely held atom.", "The carriers' medians are weighted by the heat that each mode carries, and that of the free path needn't be the product of the other two. These medians follow whichever modes still carry the heat, so more scattering can raise them.", "Branches are counted from the lowest at each wavevector.", "The phonons' mesh has 2,025 wavevectors, and a listed mode's share of the heat is that of all its equivalent wavevectors together. The modes nearest Γ also stand for the longer waves that the mesh misses, so their shares, and those of the lowest frequencies, depend on the mesh.", "Tunnelling between branches is in the conductivity, and is left out of the shares of the heat and of the medians.", "The 4f levels of Nd, which scatter phonons and hold heat in a real crystal, are left out.", "Wavevectors q are in the reciprocal axes of the conventional cell.", "Our tests of these vibrations against measurement had no crystal with a partly filled 4f shell in the core.", "The values leave out spin–orbit coupling.", "The remaining notes are on the crystal's structure and ground state.", "Nd is calculated as trivalent, with its 4f electrons held in the core, so their moment and levels are left out. Its PAW file is pslibrary's, regenerated with an added f projector that was set by agreement with VASP.", "With spin–orbit coupling a gap in r²SCAN is usually too narrow, so it needn't be nearer the real one than the gap without.", "The ground state's values with spin–orbit coupling are our DFT code's without it, plus the changes that VASP finds in r²SCAN, since our DFT code can't add it with our PAW files that hold 4f electrons in the core."], "caution": "Some of these results are doubtful; see the notes after them.", "structure": {"origin_choice": 2, "cell": {"a": 4.215, "c": 7.583}, "sites": [["Nd", "2c", 0.25, 0.25, 0.1963], ["Te", "2c", 0.25, 0.25, 0.6453], ["F", "2a", 0.75, 0.25, 0]], "relaxed_in": "r²SCAN", "starting_structure": "a calculated one from the Materials Project"}, "values": {"conductivity_W_per_m_K": 2.6, "conductivity_by_axis_W_per_m_K": {"a": 3.0, "b": 3.0, "c": 1.6}, "isotopically_pure_conductivity_W_per_m_K": 2.6, "conductivity_in_100_nm_grains_W_per_m_K": 2.1, "conductivity_by_axis_within_one_100_nm_grain_W_per_m_K": {"a": 2.5, "b": 2.5, "c": 1.4}, "frequency_below_which_heat_is_carried_in_100_nm_grains_cm-1": {"50%": 69, "90%": 133}, "percent_of_heat_by_the_lowest_three_branches_in_100_nm_grains": 55, "lattice_thermal_diffusivity_mm2_per_s": 1.5, "isochoric_heat_capacity_MJ_per_m3_K": 1.76, "heat_carriers": {"median_free_path_nm": 9.8, "median_speed_km_per_s": 2.1, "median_lifetime_ps": 4.7, "percent_of_heat_capacity_that_carries_half_the_heat": 3.2}, "frequency_below_which_heat_is_carried_cm-1": {"50%": 62, "90%": 130}, "percent_of_heat_by_frequency_cm-1": {"0 to 20": 9, "20 to 40": 21, "40 to 60": 20, "60 to 80": 15, "80 to 100": 8, "100 to 120": 11, "120 to 140": 10, "140 to 160": 1, "160 to 180": 0, "over 180": 5}, "percent_of_heat_by_branch": {"1": 18, "2": 20, "3": 23, "4": 5, "5": 4, "6": 6, "7 to 18": 24}, "modes_that_carry_the_most_heat": [{"branch": 3, "at": "q = (1/15, 0, 0)", "equivalent_wavevectors": 4, "frequency_cm-1": 22, "speed_km_per_s": 4.1, "lifetime_ps": 50, "percent_of_heat": 4.0}, {"branch": 3, "at": "q = (1/15, 0, 1/9)", "equivalent_wavevectors": 8, "frequency_cm-1": 31, "speed_km_per_s": 4.2, "lifetime_ps": 15, "percent_of_heat": 2.0}, {"branch": 3, "at": "q = (1/15, 1/15, 0)", "equivalent_wavevectors": 4, "frequency_cm-1": 34, "speed_km_per_s": 4.4, "lifetime_ps": 23, "percent_of_heat": 1.8}, {"branch": 2, "at": "q = (1/15, 0, 0)", "equivalent_wavevectors": 4, "frequency_cm-1": 15, "speed_km_per_s": 2.9, "lifetime_ps": 41, "percent_of_heat": 1.6}, {"branch": 3, "at": "q = (1/15, 1/15, 1/9)", "equivalent_wavevectors": 8, "frequency_cm-1": 40, "speed_km_per_s": 4.3, "lifetime_ps": 11, "percent_of_heat": 1.4}, {"branch": 3, "at": "q = (2/15, 1/15, 1/9)", "equivalent_wavevectors": 16, "frequency_cm-1": 55, "speed_km_per_s": 4.0, "lifetime_ps": 7.0, "percent_of_heat": 1.4}, {"branch": 2, "at": "q = (1/15, 0, 1/9)", "equivalent_wavevectors": 8, "frequency_cm-1": 19, "speed_km_per_s": 2.7, "lifetime_ps": 21, "percent_of_heat": 1.2}, {"branch": 3, "at": "q = (2/15, 1/15, 0)", "equivalent_wavevectors": 8, "frequency_cm-1": 51, "speed_km_per_s": 4.2, "lifetime_ps": 10, "percent_of_heat": 1.1}], "heat_capacity_weighted_anharmonic_linewidth_percent_of_frequency": 4.4, "cubic_forces_at_classical_thermal_displacements_percent_of_harmonic": 16, "four_phonon_percent_of_heat_carrying_phonons_scattering": 9, "tunnelling_percent_of_conductivity": 5}, "ground_state": {"method": "r²SCAN", "program": "our DFT code", "energy_above_hull_meV_per_atom": 46, "magnetic_order_without_4f_moments": "none"}, "notes_on_the_results": {"notes": ["The conductivity would be 10% higher without four-phonon scattering, and 2% lower in the relaxation-time approximation.", "Our own correction for the longest sound waves, which phono3py's mesh samples poorly, gives 7% of the conductivity.", "The grains' walls are taken to scatter every phonon. The conductivity in grains includes 0.14 W/(m K) of tunnelling, which was calculated again with the walls' scattering added to the modes' widths. The values by axis within one grain include tunnelling.", "Tunnelling isn't calculated again for the mean values without four-phonon scattering and with one isotope of each element, but is held at 0.14 W/(m K).", "By the fitted force constants, the lowest optical mode at Γ is 74 cm⁻¹, moving the atoms mostly perpendicular to c, with 61% of its kinetic energy on Nd and 39% on Te; and the lowest mode of the waves that double the cell, at Z, is 49 cm⁻¹, moving the atoms mostly perpendicular to c, with 60% of its kinetic energy on Te and 40% on Nd. A mode can be low because its atoms are heavy, so these shares needn't show which atom is held most loosely.", "At 300 K its phonons are strongly damped. Heat then also shifts their frequencies, which is left out, and can change the value by a third or more.", "A separate calculation of its harmonic spectrum, by frozen waves, found no imaginary mode at its own wavevectors.", "The remaining notes are on the crystal's structure and ground state.", "The ground state's band edges weren't searched for again with spin–orbit coupling, so its gap with that may be too wide.", "At its size, the gap in r²SCAN is typically 20 to 40% too narrow, by our tests, and can be under half the real one."]}, "run_times": {"this_property": ["Drawing of randomly displaced supercells: 1 s on 4 vCPUs (AMD EPYC).", "Our DFT code, r²SCAN single point, 108 runs: from 11 s (18 atoms, 12 k-points) to 33 s (30 atoms, 12 k-points) on 4 vCPUs (AMD EPYC), summing to 38 min.", "Our DFT code, r²SCAN single point, 4 runs (30 atoms): from 12 s (16 k-points) to 20 s (3×3×3 k-mesh) on 16 vCPUs (AMD EPYC), summing to 64 s.", "Our DFT code, r²SCAN DFPT permittivity and Born charges with their ground state (6 atoms, 192 k-points, 1,568-point k-mesh for the field's response in a reduced basis, 2,048-point k-mesh for the sum of the electric susceptibility): 51 s on 16 vCPUs (AMD EPYC).", "phono3py and FourPhonon, phonon Boltzmann transport with three-phonon scattering and randomly sampled four-phonon processes, after a fit of force constants to given forces (6 atoms, 2,025 three-phonon q-points): 5.3 min on 16 vCPUs (AMD EPYC).", "Together these used 4.4 vCPU-hours."]}}